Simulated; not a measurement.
{"formula": "InGa7O12", "space_group": "P-1", "property": "Seebeck coefficient against doping and temperature", "of": {"carriers": "holes"}, "method": {"name": "Boltzmann equation at a constant relaxation time, on HSE06's bands with spin–orbit coupling, as our own script fitted them to its levels and r²SCAN's", "program": "The DFT code and BoltzTraP2 26.3.1"}, "notes": ["BoltzTraP2 interpolated the bands from 311 k-points that symmetry leaves distinct, and misses further points near the edges by about 3 meV.", "Each mass is that of one parabolic band with as many holes and the same conductivity or Seebeck coefficient.", "The values without an axis are for grains of all orientations side by side. In so low a symmetry the axes are the conductivity's principal ones, which are found anew at each doping and temperature.", "While one sign of carrier conducts, the coefficient depends on how the relaxation time changes with energy, and not on its length. The second set of values has scattering in proportion to the density of states, which in doped crystals missed measurements by more, nearly always falling short, and sometimes had the wrong sign.", "Doping only moves the Fermi level in the static crystal's bands, which is crude at 10²¹ per cm³. Phonon drag and polarons are left out, and whether the crystal can be so doped or so heated isn't calculated.", "The remaining notes are on the crystal's structure and ground state.", "The gap in r²SCAN is typically 20 to 30% too narrow, by our tests."], "caution": "Some of these results are doubtful; see the notes after them.", "structure": {"cell": {"a": 7.648, "b": 7.747, "c": 8.508, "alpha": 72.23, "beta": 75.52, "gamma": 67.08}, "sites": [["In", "2i", 0.0227, 0.2895, 0.2882], ["Ga", "2i", 0.0923, 0.0959, 0.7071], ["Ga", "2i", 0.1645, 0.6662, 0.0469], ["Ga", "2i", 0.2274, 0.4593, 0.4589], ["Ga", "2i", 0.2801, 0.0402, 0.0355], ["Ga", "2i", 0.3498, 0.8414, 0.4509], ["Ga", "2i", 0.4175, 0.4071, 0.7948], ["Ga", "2i", 0.4774, 0.2107, 0.2099], ["O", "2i", 0.0352, 0.3173, 0.536], ["O", "2i", 0.0561, 0.2724, 0.0384], ["O", "2i", 0.1259, 0.8711, 0.1334], ["O", "2i", 0.1369, 0.8988, 0.6093], ["O", "2i", 0.2163, 0.4606, 0.6877], ["O", "2i", 0.2259, 0.4456, 0.2201], ["O", "2i", 0.3023, 0.0197, 0.8104], ["O", "2i", 0.3021, 0.0537, 0.2687], ["O", "2i", 0.3708, 0.6182, 0.8786], ["O", "2i", 0.3724, 0.6361, 0.3702], ["O", "2i", 0.4452, 0.2248, 0.4411], ["O", "2i", 0.4649, 0.1912, 0.973]], "relaxed_in": "r²SCAN", "starting_structure": "an ordered model of a disordered alloy, made by putting other elements into a structure from the Materials Project or the Crystallography Open Database and relaxing it with the learned potential PET-OMat"}, "values": {"net_doping_per_cm3": [1e+18, 1e+19, 1e+20, 1e+21], "seebeck_coefficient_microvolt_per_K": {"300 K": [741, 543, 346, 158], "600 K": [804, 606, 408, 210], "900 K": [832, 634, 436, 237]}, "seebeck_coefficient_with_scattering_by_density_of_states_microvolt_per_K": {"300 K": [685, 487, 292, 128], "600 K": [787, 589, 391, 201], "900 K": [822, 623, 425, 228]}, "seebeck_coefficient_by_axis_microvolt_per_K": {"best conducting": {"300 K": [731, 532, 335, 149], "600 K": [799, 601, 402, 206], "900 K": [828, 629, 431, 232]}, "second": {"300 K": [765, 567, 370, 179], "600 K": [817, 618, 420, 220], "900 K": [838, 640, 442, 241]}, "third": {"300 K": [749, 551, 354, 159], "600 K": [799, 601, 403, 203], "900 K": [842, 644, 446, 249]}}, "conductivity_over_relaxation_time_1e18_per_ohm_m_s": {"300 K": [0.0064, 0.064, 0.63, 5.4], "600 K": [0.0044, 0.044, 0.44, 4.1], "900 K": [0.0035, 0.035, 0.35, 3.3]}, "conductivity_over_relaxation_time_by_axis_1e18_per_ohm_m_s": {"best conducting": {"300 K": [0.012, 0.12, 1.2, 9.8], "600 K": [0.0078, 0.078, 0.78, 7.1], "900 K": [0.006, 0.06, 0.6, 5.7]}, "second": {"300 K": [0.0047, 0.047, 0.47, 4.3], "600 K": [0.0038, 0.038, 0.38, 3.6], "900 K": [0.0031, 0.031, 0.31, 3.0]}, "third": {"300 K": [0.0024, 0.024, 0.23, 2.1], "600 K": [0.0016, 0.016, 0.16, 1.5], "900 K": [0.0013, 0.013, 0.13, 1.2]}}, "fermi_level_below_the_valence_band_top_eV": {"300 K": [-0.16, -0.1, -0.04, 0.03], "600 K": [-0.39, -0.27, -0.15, -0.02], "900 K": [-0.62, -0.44, -0.26, -0.08]}, "conductivity_mass_in_electron_masses": {"300 K": [4.4, 4.4, 4.5, 5.2], "600 K": [6.4, 6.4, 6.4, 6.9], "900 K": [8.1, 8.1, 8.1, 8.6]}, "seebeck_mass_in_electron_masses": {"300 K": [6.8, 6.8, 6.8, 6.6], "600 K": [5.5, 5.5, 5.5, 5.2], "900 K": [4.6, 4.6, 4.6, 4.4]}, "highest_power_factor_over_relaxation_time_1e10_W_per_m_K2_s": {"300 K": 14, "600 K": 18, "900 K": 18}, "doping_at_that_power_factor_per_cm3": {"300 K": 8e+20, "600 K": 1e+21, "900 K": 1e+21}, "seebeck_coefficient_at_that_power_factor_microvolt_per_K": {"300 K": 179, "600 K": 210, "900 K": 237}, "gap_of_these_bands_eV": 3.93}, "ground_state": {"method": "r²SCAN", "program": "dft", "energy_above_hull_meV_per_atom": 7, "magnetic_order": "none"}, "notes_on_the_results": {"notes": ["The bands are r²SCAN's, corrected by a fit to HSE06's own levels at 49 k-points. Near the edges the fit misses a point that is left out of it by about 8 meV, on average.", "The bands have a gap of 3.93 eV, against a gap of 2.79 eV in r²SCAN with spin–orbit coupling.", "Within 0.3 eV of their top, the valence bands have maxima at the zone-boundary point k = (0, 0.5, 0.5) (one valley), at the zone-boundary point k = (0, 0.5, 0.5) (one valley, 0.04 eV lower), at the zone-boundary point k = (0, 0.5, 0.5) (one valley, 0.15 eV lower) and at Γ (one valley, shared by 2 bands, 0.24 eV lower). Here k is in the reciprocal axes of the conventional cell. Near the valence band's top the fit misses one of HSE06's own levels by 26 meV, so a valley there may be only the fit's, and the holes' masses and coefficients may be well off. Valleys with a barrier of under 15 meV between them count as one.", "The highest power factor is sought among the dopings of 10¹⁷ to 10²¹ per cm³ that give the coefficient the carriers' own sign, and leave the Fermi level within 0.5 eV of the gap. At 600 and 900 K it is still rising at one of those limits."], "on_the_method": {"known_error": "In our only tests with gaps over 1 eV in r²SCAN, on three oxides and TiCoSb, whose gaps reach 2.2 eV, it fell short of all 14 measured coefficients, typically by a third."}}, "run_times": {"this_property": ["r²SCAN+SOC single point with band energies, 12 runs (40 atoms, 3×3×3 k-mesh): from 42 s (bands at 10 k-points) to 95 s (bands at 39 k-points) on 16 vCPUs, summing to 14 min.", "Gaussian-process model of a hybrid's correction to the bands, 4 runs: 2 to 4 s each on 4 vCPUs (AMD EPYC), summing to 13 s.", "HSE06+SOC single point with band energies, 7 runs (40 atoms, 12 k-points, bands at 6 k-points, light settings): 3.2 to 19 min each on 32 vCPUs, summing to 42 min.", "BoltzTraP2, band interpolation and Boltzmann transport (40 atoms, 23 bands, 311 irreducible k-points): 13 s on 4 vCPUs (AMD EPYC).", "BoltzTraP2, band interpolation and search for valleys (40 atoms, 23 bands, 311 irreducible k-points): 5 s on 4 vCPUs (AMD EPYC).", "Together these used 26 vCPU-hours."]}}